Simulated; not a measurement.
{"title": "The residual resistivity of TiSi2 (C49) with O between the sites, 12.1 for each 100 of all its sites", "composition, at.%": {"Ti": 29.7, "Si": 59.5, "O": 10.8}, "the perfect crystal": "TiSi2 (C49), Cmcm (63)", "series": ["The residual resistivity of TiSi2 (C49) with O between the sites", "The residual resistivity of TiSi2 (C49) with defects, about 12 for each 100 of all the crystal's sites", "The residual resistivity of conductors with O between the sites, about 12 for each 100 of all the crystal's sites"], "method": "The Kubo–Greenwood formula, summed by our own script on the levels and velocities of plane-wave PAW DFT in VASP 6.6.1, in r²SCAN, PBEsol and LDA, all on structures that PBEsol relaxed at 520 eV on 2×2×2 k-points. Each method has one self-consistent run on each cell, on 8 other inequivalent k-points, at 400 eV, with a Gaussian smearing of 0.1 eV and the PBE PAW datasets O, Si and Ti_pv. The runs have no spin, and no moments were tried. A periodic cell conducts perfectly by itself, so each one's conductivity, as a mean over directions, was summed with an added scattering rate η of 0.1 to 0.5 eV (a Lorentzian's half width), and fitted to 1/(ρ + aη) + cη. The result is the cells' mean ρ, and the extrapolation is our own. The atoms are at rest, so it leaves out phonons, as well as grain boundaries, surfaces, spin–orbit coupling and localisation beyond the cell.", "structures found by": "Three supercells of different shapes each had 66 Ti and 132 Si sites. In each, 24 O atoms were put at random, but at least 2.45 Å apart, on images of one place. That place is the lowest that the learned potential PET-MAD found for a lone one, by relaxing it from 8 holes and points between neighbours. Each cell was shaken and relaxed on PET-MAD, and PBEsol then relaxed its atoms and its cell. The disorder is frozen in, and wasn't annealed. We didn't calculate whether the crystal would hold so much, or would hold it in this form, so a real film may instead have other defects, clusters or a second phase.", "our tests": "We compared about 680 of our results with about 3 defects for each 100 sites, in PBEsol, with the dilute limit by another method and program, which they needn't match exactly. In hosts with ample carriers, about 530 defects with no spin gave a median of 0.99 times that limit, with four fifths between 0.78 and 1.22 times, and all between 0.3 and 2.5. Another 70 weak scatterers, whose limit is under 5 µΩ·cm, gave 0.8 to 2.3 times, and 34 that were run with spin 0.2 to 1.9. In semimetals and other hosts with few carriers, 46 gave 0.1 to 3.3 times. That leaves out the cases that we call unresolved and ten whose guests lay in another place, and no larger amount was compared. The functionals share these errors, so their spread is no bound on them.", "lab check": "This method narrowly passed its lab check on crystals. r²SCAN (or PBEsol, for three with moments) was off by a factor of 1.32 on average, where our limit for passing is 1.35, against the measured residual resistivities of 21 crystals with 2 to 26% of vacancies or solutes. It gave 0.6 to 1.3 times the measured value, but 3.5 times for one nitride whose perfect crystal is unstable. It put in the right order all ten pairs that differ only in amount, and whose measured values differ by over 20%. None had interstitials or exchanged atoms, and none was of NiAl, TiN, Ru, Mo, Rh or Ir.", "doubts": ["Some of these results are doubtful; see the notes after them."], "results": {"r²SCAN": {"the residual resistivity, in µΩ·cm": 171, "the same from each cell alone, µΩ·cm": [166, 175, 171], "the same from η of 0.2 to 0.6 eV, µΩ·cm": 173, "the same for the perfect crystal, which should give zero, µΩ·cm": 7.4, "states at the Fermi level, per eV and atom": 0.36, "the perfect crystal's states there": 0.24}, "PBEsol": {"the residual resistivity, in µΩ·cm": 165, "the same from each cell alone, µΩ·cm": [161, 170, 164], "the same from η of 0.2 to 0.6 eV, µΩ·cm": 168, "the same for the perfect crystal, which should give zero, µΩ·cm": 8.7, "states at the Fermi level, per eV and atom": 0.4, "the perfect crystal's states there": 0.26}, "LDA": {"the residual resistivity, in µΩ·cm": 167, "the same from each cell alone, µΩ·cm": [163, 172, 166], "the same from η of 0.2 to 0.6 eV, µΩ·cm": 169, "the same for the perfect crystal, which should give zero, µΩ·cm": 9.2, "states at the Fermi level, per eV and atom": 0.41, "the perfect crystal's states there": 0.26}}, "the methods' range, as % of their mean": 4, "the resistivity over the number of defects for each 100 of all the sites, µΩ·cm": {"r²SCAN": 14, "PBEsol": 14, "LDA": 14}, "each element's rough share of the states at the Fermi level within the atoms' spheres, in r²SCAN, %": {"Ti": 77, "Si": 20, "O": 3}, "cells with as many guests that began elsewhere (each has its own random arrangements)": {"begun at the place that a later DFT search found": {"r²SCAN": {"their mean energy over these cells', eV for each guest": 0.05, "the residual resistivity, in µΩ·cm": 210}, "PBEsol": {"their mean energy over these cells', eV for each guest": 0.06, "the residual resistivity, in µΩ·cm": 202}, "LDA": {"their mean energy over these cells', eV for each guest": 0.06, "the residual resistivity, in µΩ·cm": 204}}}, "the relaxed cells, in PBEsol": {"density, g/cm³": 3.96, "the perfect crystal's density, g/cm³": 4.13, "swelling over the perfect crystal with as many sites, % by volume (unsure by 0.5 points or more)": 10.1, "a guest's mean number of host atoms within 1.25 times its distance from the second nearest": {"Si": 1.2, "Ti": 3.0}, "the largest principal strain of any cell against the perfect crystal, at equal volumes, % (unsure by up to 2 points)": 6.8, "rms move of the atoms from their sites, Å": 0.32, "shortest and typical distance from an atom of the first element to the nearest of the second, Å": {"O–O": [2.39, 3.3], "O–Ti": [1.94, 2.05], "O–Si": [1.66, 1.69], "Ti–Ti": [3.09, 3.3], "Ti–Si": [2.4, 2.51], "Si–Si": [2.37, 2.51]}}, "the first cell": {"vectors, Å": [[1.85, -6.819, -10.428], [15.463, 0.188, 3.458], [-0.208, -13.726, 6.976]], "atoms, Å": [["O", 1.27, -7.36, -4.44], ["O", 2.63, -6.15, -2.81], ["O", 10.82, -12.57, 4.12], ["O", 6.87, -13.03, -5.94], ["O", 15.8, -13.95, -0.94], ["O", 10.08, -7.44, -0.76], ["O", 11.81, -14.18, -0.9], ["O", 2.34, -19.85, -2.91], ["O", 14.02, -7.13, 5.99], ["O", 14.03, -7.12, -7.36], ["O", 14.24, -7.2, -4.46], ["O", 6.84, -12.99, -2.55], ["O", 10.05, -7.43, 6.1], ["O", 8.28, -13.08, 0.99], ["O", 12.72, -7.18, 2.57], ["O", 8.11, -14.56, 6.22], ["O", 0.38, -13.0, 4.39], ["O", 3.93, -15.85, -4.17], ["O", 2.93, -13.19, 1.12], ["O", 4.04, -13.28, 4.37], ["O", 6.18, -7.51, 2.71], ["O", 10.12, -7.37, -8.04], ["O", 12.84, -5.88, -2.89], ["O", 8.98, -7.49, -4.39], ["Si", 4.0, -7.62, -7.79], ["Si", 4.01, -19.91, -2.75], ["Si", 3.61, -17.23, -0.92], ["Si", 1.97, -3.47, 0.79], ["Si", 4.15, -7.82, -4.4], ["Si", 3.88, -5.97, -5.94], ["Si", 3.79, -3.67, -4.41], ["Si", 3.88, -10.29, -6.09], ["Si", 3.86, -7.74, -0.81], ["Si", 4.31, -6.09, -2.66], ["Si", 3.88, -3.6, -0.91], ["Si", 3.81, -10.32, -2.54], ["Si", 3.44, -7.83, 2.56], ["Si", 3.8, -6.08, 0.95], ["Si", 3.88, -3.61, 2.63], ["Si", 3.65, -10.24, 0.9], ["Si", 5.32, -14.8, -4.23], ["Si", 5.19, -13.03, -6.03], ["Si", 5.73, -10.44, -4.3], ["Si", 3.69, -10.34, 4.27], ["Si", 5.36, -14.6, -0.57], ["Si", 5.15, -13.06, -2.5], ["Si", 5.67, -10.4, -0.81], ["Si", 5.66, -17.18, -2.48], ["Si", 5.6, -14.56, 2.36], ["Si", 5.68, -12.53, 0.61], ["Si", 5.61, -10.39, 2.67], ["Si", 5.47, -17.14, 0.87], ["Si", 5.39, -14.86, 6.18], ["Si", 5.79, -13.13, 4.42], ["Si", 5.6, -10.34, 6.11], ["Si", 5.71, -3.61, -2.62], ["Si", 7.44, -7.81, -7.81], ["Si", 5.58, -13.05, 7.88], ["Si", 7.47, -17.18, -0.8], ["Si", 5.69, -3.55, 0.92], ["Si", 7.28, -7.64, -4.34], ["Si", 7.6, -5.95, -6.27], ["Si", 7.35, -17.18, 2.6], ["Si", 7.69, -10.2, -6.01], ["Si", 7.31, -7.72, -0.63], ["Si", 7.5, -6.05, -2.43], ["Si", 7.58, -3.63, -0.82], ["Si", 7.63, -10.22, -2.54], ["Si", 7.86, -7.48, 2.7], ["Si", 7.84, -5.86, 0.87], ["Si", 7.71, -3.52, 2.63], ["Si", 7.54, -10.2, 0.96], ["Si", 9.14, -14.56, -4.35], ["Si", 7.96, -5.9, 4.47], ["Si", 9.61, -10.28, -4.25], ["Si", 7.47, -10.36, 4.37], ["Si", 9.22, -14.69, -1.01], ["Si", 9.67, -12.86, -2.55], ["Si", 9.58, -10.32, -0.77], ["Si", 9.28, -17.1, -2.59], ["Si", 9.28, -14.95, 2.9], ["Si", 9.9, -12.55, 1.08], ["Si", 9.49, -10.38, 2.56], ["Si", 9.34, -17.11, 0.92], ["Si", 9.77, -14.2, 6.23], ["Si", 9.16, -12.93, 4.22], ["Si", 9.32, -10.4, 6.13], ["Si", 9.44, -3.35, -2.63], ["Si", 11.79, -7.29, -7.86], ["Si", 9.75, -12.36, 7.75], ["Si", 11.2, -17.07, -0.84], ["Si", 9.62, -3.24, 0.88], ["Si", 11.21, -8.26, -4.11], ["Si", 11.47, -5.89, -5.79], ["Si", 11.28, -16.89, 2.66], ["Si", 11.43, -10.14, -6.06], ["Si", 11.78, -7.31, -0.74], ["Si", 11.19, -6.17, -2.86], ["Si", 11.49, -3.1, -0.93], ["Si", 11.59, -10.09, -2.48], ["Si", 11.04, -7.59, 2.68], ["Si", 11.69, -5.39, 0.74], ["Si", 11.54, -3.19, 2.67], ["Si", 11.57, -9.85, 0.88], ["Si", 11.72, -7.33, 5.93], ["Si", 11.66, -5.43, 4.47], ["Si", 13.54, -10.2, -4.3], ["Si", 11.66, -9.76, 4.09], ["Si", 13.48, -14.21, -0.92], ["Si", 13.68, -12.43, -2.65], ["Si", 13.6, -10.0, -0.91], ["Si", 13.25, -16.78, -2.68], ["Si", 13.27, -14.25, 2.45], ["Si", 13.65, -12.47, 0.76], ["Si", 13.61, -9.99, 2.48], ["Si", 13.09, -16.62, 0.84], ["Si", 13.29, -14.14, 6.1], ["Si", 13.6, -12.63, 4.24], ["Si", 13.35, -9.91, 5.98], ["Si", 13.17, -16.61, 4.32], ["Si", 13.86, -0.29, 2.96], ["Si", 13.09, -12.51, 7.84], ["Si", 15.03, -16.77, -0.92], ["Si", 13.44, -3.08, 0.88], ["Si", 15.93, -7.2, -4.47], ["Si", 15.35, -18.71, 1.04], ["Si", 15.06, -16.68, 2.59], ["Si", 13.6, -3.02, 4.34], ["Si", 15.06, -7.2, -1.08], ["Si", 15.61, -5.15, -2.91], ["Si", 15.31, -3.05, -0.89], ["Si", 15.53, -9.81, -2.67], ["Si", 15.66, -7.47, 2.32], ["Si", 15.15, -5.59, 0.88], ["Si", 15.43, -3.2, 2.57], ["Si", 15.52, -9.84, 0.76], ["Si", 0.25, -7.49, 2.53], ["Si", 15.57, -5.73, 4.08], ["Si", 1.99, -10.15, -7.84], ["Si", 15.35, -9.96, 4.32], ["Si", 2.03, -14.33, -4.36], ["Si", 2.04, -12.54, -6.13], ["Si", 1.98, -10.23, -4.37], ["Si", 15.18, -9.84, 7.77], ["Si", 1.48, -14.42, -0.82], ["Si", 1.85, -12.7, -2.48], ["Si", 1.85, -10.26, -0.89], ["Si", 1.54, -16.96, -2.57], ["Si", 1.6, -15.05, 2.77], ["Si", 1.26, -12.85, 1.13], ["Si", 1.73, -10.45, 2.6], ["Si", 1.6, -17.12, 0.83], ["Si", 2.15, -1.25, -1.05], ["Si", 2.09, -13.09, 4.32], ["Si", 3.7, -17.59, -4.46], ["Si", 1.84, -3.29, -2.63], ["Ti", 1.89, -5.44, 2.48], ["Ti", 3.39, -15.03, -2.28], ["Ti", 3.63, -12.27, -4.27], ["Ti", 3.37, -15.24, 0.91], ["Ti", 3.54, -12.36, -0.67], ["Ti", 3.81, -15.38, 4.23], ["Ti", 3.97, -12.33, 2.53], ["Ti", 3.83, -1.57, 0.87], ["Ti", 3.86, -12.28, 6.19], ["Ti", 5.74, -8.39, -6.13], ["Ti", 5.5, -19.21, -0.84], ["Ti", 5.69, -8.37, -2.5], ["Ti", 5.89, -5.51, -4.46], ["Ti", 5.44, -8.38, 1.0], ["Ti", 5.7, -5.57, -0.68], ["Ti", 5.28, -8.32, 4.4], ["Ti", 5.99, -5.45, 2.73], ["Ti", 7.18, -15.1, -2.51], ["Ti", 7.83, -12.25, -4.28], ["Ti", 7.58, -15.12, 0.89], ["Ti", 7.8, -12.29, -0.86], ["Ti", 7.16, -15.29, 4.46], ["Ti", 7.27, -12.39, 2.61], ["Ti", 7.37, -1.58, 0.88], ["Ti", 7.52, -12.45, 6.17], ["Ti", 9.48, -8.19, -6.27], ["Ti", 9.47, -19.09, -0.85], ["Ti", 9.16, -8.18, -2.39], ["Ti", 9.3, -5.39, -4.35], ["Ti", 9.3, -8.27, 0.89], ["Ti", 9.73, -5.3, -0.88], ["Ti", 9.25, -8.41, 4.49], ["Ti", 9.85, -5.3, 2.61], ["Ti", 11.05, -15.14, -2.68], ["Ti", 11.58, -12.11, -4.21], ["Ti", 10.96, -14.98, 0.87], ["Ti", 11.64, -12.08, -0.85], ["Ti", 11.47, -14.6, 4.33], ["Ti", 11.86, -11.92, 2.53], ["Ti", 11.74, -1.06, 0.95], ["Ti", 11.69, -11.86, 5.82], ["Ti", 13.07, -8.11, -5.81], ["Ti", 13.27, -18.78, -0.69], ["Ti", 13.33, -8.0, -2.71], ["Ti", 13.57, -4.89, -4.43], ["Ti", 13.6, -7.91, 0.86], ["Ti", 13.63, -5.04, -1.17], ["Ti", 13.77, -7.88, 4.08], ["Ti", 13.39, -5.12, 2.61], ["Ti", 15.17, -14.72, -2.69], ["Ti", 15.69, -11.87, -4.41], ["Ti", 15.21, -14.75, 0.88], ["Ti", 15.64, -11.88, -0.96], ["Ti", 15.19, -14.78, 4.38], ["Ti", 15.39, -11.94, 2.52], ["Ti", 15.04, -14.73, 7.92], ["Ti", 14.99, -11.93, 6.21], ["Ti", 2.2, -8.22, -9.62], ["Ti", 14.96, -11.84, 9.38], ["Ti", 2.21, -8.2, -6.05], ["Ti", 2.26, -5.57, -7.89], ["Ti", 2.22, -8.23, -2.71], ["Ti", 1.56, -5.25, -4.3], ["Ti", 1.8, -8.25, 0.75], ["Ti", 1.92, -5.44, -1.03], ["Ti", 1.72, -8.32, 4.26]]}, "notes_on_the_results": {"doubts": ["A cell changed its shape by 7%, which a film's surroundings might not allow."]}, "run_times": ["relaxations with the learned potential PET-MAD, and not DFT, 5 runs (55 to 222 atoms): 38 to 170 s each on 4 vCPUs (AMD EPYC).", "PBEsol relaxation, in VASP, 10 runs (198 to 222 atoms): 1,002 to 11,683 s each on 32 vCPUs (AMD EPYC, Intel Xeon).", "r²SCAN single point with optical matrix elements, in VASP, 6 runs (198 to 222 atoms): 2,067 to 3,558 s each on 32 vCPUs (AMD EPYC, Intel Xeon).", "PBEsol single point with optical matrix elements, in VASP, 6 runs (198 to 222 atoms): 908 to 2,656 s each on 32 vCPUs (AMD EPYC).", "LDA single point with optical matrix elements, in VASP, 6 runs (198 to 222 atoms): 1,005 to 2,689 s each on 32 vCPUs (AMD EPYC)."]}